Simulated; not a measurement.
{"reaction": "AsH3 → AsH2 + H", "what": "Loss of H from arsine as a radical, in the gas", "about": "Each species is calculated as one uncharged molecule in vacuum, in its lowest form found, whatever its form in a real solid, liquid or vapour. Molecules are chosen to fill series, and some have never been made.", "series": ["Loss of H from MH3 as a radical, in the gas", "Loss of X from AsH2X as a radical, in the gas", "Loss of X from AsX3 as a radical, in the gas", "Loss of H from AsHZ2 as a radical, in the gas", "Loss of H from AsHₙ as a radical, in the gas"], "method": {"program": "The DFT code, in Gaussian basis sets, with all electrons and scalar relativity (X2C).", "structures": "Shapes, conformers and spins were searched with the learned potential OrbMol-v2. The lowest few of each spin were then relaxed in PBE0-D3(BJ), which also gave the harmonic vibrations. That used x2c-TZVPPall on C and H, and the energies' basis on other atoms.", "energies": "Single points on those structures, each with a search for lower electronic states, in x2c-TZVPPall (quadruple zeta from K on) with added diffuse functions, and with no counterpoise correction. Open shells are unrestricted, and so is a singlet where that lowers it. Each species has the spin that is lowest in ωB97M-V, which is the main method. ωB97M(2) is a double hybrid.", "CCSD(T)": "On restricted Hartree–Fock orbitals, in x2c-TZVPPall, plus MP2's change on going to x2c-QZVPPall with added diffuse functions. Hf to Hg instead have cc-pwCVTZ-PP and cc-pwCVQZ-PP, with core potentials. The valence is correlated, with any shells just under it, and the rest is frozen. It isn't extrapolated to a complete basis.", "thermal_terms": "An ideal gas at 1 bar, of rigid rotors with PBE0-D3(BJ)'s unscaled harmonic vibrations. The entropy of modes under about 100 cm⁻¹ is damped by Grimme's formula. Only one conformer counts, so entropies and free energies of floppy molecules are rough. All the methods share these terms, and the spin–orbit shift.", "charges_and_bond_orders": "Intrinsic charges and spin populations come from the DFT code's own form of intrinsic atomic orbitals, and bond orders are Wiberg–Mayer indices in similar orbitals.", "spin_orbit_coupling": "Only degenerate radicals' first-order lowering is counted, from their PBE0 orbitals, or for a free atom from the DFT code's built-in PBE atom."}, "check_against_measurements": "On 36 measured main-group bond enthalpies (nearly all to H, halogens or alkyls, and none of them to Ga or In), ωB97M-V is off by a mean of 10 kJ/mol (3.1%), and passes the marks that were set beforehand. Its changes between like molecules are 18% off, and 40 of the 40 clear ones have the right sign. The other methods' mean errors are PBE0-D3(BJ) 4.7% on 39, r²SCAN-D4 5.4% on 39, ωB97M(2) 3.3%, CCSD(T) 3.3% on 38. Cases that the two ωB97M functionals were probably fitted to don't count for those.", "check_of_the_search": "Of 139 random reactions that were searched again, with 2.5 times the effort and other random starts, 0 of 263 species and 2 of 32 saddles came out over 4 kJ/mol lower. The largest fall in a barrier was 41 kJ/mol (13%). The reaction enthalpies moved by a mean of 0.1 kJ/mol (0.04%). That leaves out 1 whose repeat hadn't ended.", "products_less_reactants": {"enthalpy_at_298_K_kJ_per_mol": {"ωB97M-V": 306.4, "PBE0-D3(BJ)": 300.9, "r²SCAN-D4": 303.2, "ωB97M(2)": 311.4, "CCSD(T)": 309.7}, "agreement": "The 5 values agree on its sign. They span 11 kJ/mol, or 3% of ωB97M-V's.", "its_parts_kJ_per_mol": {"ωB97M-V electronic energy": 325.5, "spin–orbit shift": 0.0, "PBE0-D3(BJ) zero-point energy": -25.1, "heating to 298 K": 6.0}, "PBE0-D3(BJ)_entropy_at_298_K_J_per_mol_K": 117, "ωB97M-V_Gibbs_energy_at_1_bar_kJ_per_mol": {"298 K": 271, "500 K": 247, "700 K": 222}, "D3(BJ)_dispersion's_part_of_PBE0's_value_kJ_per_mol": 1.2}, "the_broken_bond_in_PBE0-D3(BJ)": {"ligand": "H", "distances_Å": {"As–H": 1.518}, "bond_order": 1.0, "relaxed_force_constant_N_per_m": 284, "ligand's_intrinsic_charge_e": -0.01, "ligand's_Bader_charge_e": -0.27, "electronic_energy_to_part_the_unrelaxed_fragments_kJ_per_mol": 320, "their_relaxation_afterwards_kJ_per_mol": {"the rest": 0, "the ligand": 0}}, "ceilings_on_the_rate": {"method": "A rough ceiling, as no path was searched: the equilibrium constant, times the rate at which the two products would rejoin if every collision of hard spheres 5 Å across did so, and at most kT/h. A barrier to rejoining, a change of spin or the need to line up makes the real rate lower, perhaps by powers of ten. It's the forward rate alone, in the high-pressure limit, so a small molecule at a reactor's pressure can be far slower, and a surface far faster. The rates aren't checked against measurements, and an error of 10 kJ/mol changes one 8-fold at 300 °C. The methods share their entropies, whose error can be tenfold too, and isn't in the spread.", "200 °C": {"log10_of_the_rate_per_s": {"ωB97M-V": -17.0, "PBE0-D3(BJ)": -16.4, "r²SCAN-D4": -16.7, "ωB97M(2)": -17.6, "CCSD(T)": -17.4}, "spread_across_methods_in_powers_of_ten": 1.2, "in_ωB97M-V": {"set_by": "the products' parting", "ΔH_kJ_per_mol": 309, "log10_of_the_prefactor_of_exp(−ΔH/RT)_per_s": 17.1}}, "300 °C": {"log10_of_the_rate_per_s": {"ωB97M-V": -11.1, "PBE0-D3(BJ)": -10.6, "r²SCAN-D4": -10.8, "ωB97M(2)": -11.6, "CCSD(T)": -11.4}, "spread_across_methods_in_powers_of_ten": 1.0, "in_ωB97M-V": {"set_by": "the products' parting", "ΔH_kJ_per_mol": 310, "log10_of_the_prefactor_of_exp(−ΔH/RT)_per_s": 17.1}}, "400 °C": {"log10_of_the_rate_per_s": {"ωB97M-V": -7.0, "PBE0-D3(BJ)": -6.5, "r²SCAN-D4": -6.7, "ωB97M(2)": -7.4, "CCSD(T)": -7.2}, "spread_across_methods_in_powers_of_ten": 0.8, "in_ωB97M-V": {"set_by": "the products' parting", "ΔH_kJ_per_mol": 311, "log10_of_the_prefactor_of_exp(−ΔH/RT)_per_s": 17.2}}}, "species": [{"species": "AsH3", "name": "arsine", "formula": "H3As", "spin": "singlet", "starts_relaxed": {"by the learned potential": 16, "by DFT, until clearly higher": 3}, "in_PBE0-D3(BJ)": {"bonds_to_the_centre": [{"ligand": "H", "count": 3, "distances_Å": {"As–H": 1.518}, "bond_order": 1.0, "relaxed_force_constant_N_per_m": 284, "ligand's_intrinsic_charge_e": -0.01}], "angles_degrees": {"H–As–H": [92]}, "centre's_charge_e": {"intrinsic": 0.03, "Bader": 0.8}, "dipole_moment_D": 0.23, "highest_filled_level_eV": -7.91, "orbital_gap_eV": 7.56, "zero_point_energy_kJ_per_mol": 57.3, "entropy_at_298_K_J_per_mol_K": 223, "strongest_harmonic_infrared_bands_[cm⁻¹,km/mol]": [[924, 24], [1016, 21], [2198, 75], [2213, 201]], "atoms_Å": "As 0.000 0.000 0.000; H -1.062 0.108 -1.080; H -0.704 1.030 0.864; H 0.853 1.067 -0.663"}}, {"species": "AsH2", "name": "arsenic dihydride", "formula": "H2As", "spin": "doublet", "⟨S²⟩_in_ωB97M-V": 0.753, "starts_relaxed": {"by the learned potential": 8, "by DFT, until clearly higher": 3}, "in_PBE0-D3(BJ)": {"bonds_to_the_centre": [{"ligand": "H", "count": 2, "distances_Å": {"As–H": 1.523}, "bond_order": 1.0, "relaxed_force_constant_N_per_m": 280, "ligand's_intrinsic_charge_e": -0.01}], "angles_degrees": {"H–As–H": [91]}, "centre's_charge_e": {"intrinsic": 0.02, "Bader": 0.55}, "centre's_intrinsic_spin_population": 1.05, "dipole_moment_D": 0.19, "highest_filled_level_eV": -6.86, "orbital_gap_eV": 3.76, "zero_point_energy_kJ_per_mol": 32.2, "entropy_at_298_K_J_per_mol_K": 225, "strongest_harmonic_infrared_bands_[cm⁻¹,km/mol]": [[1001, 18], [2181, 99], [2194, 110]], "atoms_Å": "As 0.000 0.000 0.000; H -0.343 -0.314 1.450; H 1.233 -0.890 0.081"}}, {"species": "H", "name": "hydrogen atom", "formula": "H", "smiles": "[H]", "spin": "doublet", "⟨S²⟩_in_ωB97M-V": 0.75}], "run_times": ["search over shapes, conformers and spins, with the learned potential OrbMol-v2, 2 runs (3 to 4 atoms): 10 to 14 s each on 4 vCPUs (AMD EPYC).", "PBE0-D3(BJ) relaxations and vibrations, in the DFT code, 3 runs (1 to 4 atoms): 4 to 29 s each on 4 vCPUs (AMD EPYC, Intel Xeon).", "single points in four functionals, with PBE0's charges and bond orders, in the DFT code, 3 runs (1 to 4 atoms): 7 to 12 s each on 4 vCPUs (AMD EPYC, Intel Xeon).", "CCSD(T) in a triple-zeta basis, and MP2 in a quadruple-zeta one, in the DFT code, 3 runs (1 to 4 atoms): 2 to 5 s each on 4 vCPUs (AMD EPYC).", "PBE0-D3(BJ) single points of the two unrelaxed fragments, in the DFT code (3 atoms): 4 s on 4 vCPUs (AMD EPYC)."]}